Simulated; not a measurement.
{"material": "amorphous Zr₇₉Si₂₁ oxide", "nominal_atomic_percent": {"O": 66.67, "Si": 7.0, "Zr": 26.33}, "how_its_cells_were_made": "The learned potential PET-MAD-S 1.6 cooled 6 melts of about 100 atoms (starting temperature 3300 to 4000 K) at 73 to 89 K/ps, with its pressure corrected to DFT's, to 45% of their starting temperature, and then to 300 K in a few ps. VASP, in r²SCAN+rVV10 without spin, then relaxed each glass's atoms and volume at 0 K. Springs kept the hot anions from pairing. So fast a quench leaves more disorder than a real glass has, and the composition may really crystallise or unmix.", "cell": "Number 4 of 6. One cell's values scatter about the glass's.", "atoms_in_the_cell": {"O": 68, "Si": 7, "Zr": 27}, "structure": {"method": "A learned potential's quench, last relaxed in r²SCAN+rVV10 by our DFT code.", "cubic_cell_side_angstrom": 10.793, "positions_angstrom": {"O": [[9.48, 3.87, 7.99], [8.44, 10.77, 1.21], [1.4, 2.73, 5.28], [5.87, 4.27, 4.54], [9.83, 0.39, 7.64], [6.23, 4.77, 1.02], [5.7, 8.88, 6.08], [7.86, 4.63, 3.0], [6.32, 5.32, 8.44], [8.9, 1.97, 2.92], [4.36, 0.6, 6.85], [10.22, 3.72, 0.61], [2.83, 0.45, 3.73], [6.72, 9.95, 3.79], [1.0, 8.62, 5.83], [10.72, 4.54, 3.92], [9.33, 8.96, 2.89], [3.55, 4.08, 5.77], [1.84, 3.53, 8.25], [3.54, 9.19, 1.8], [3.39, 7.69, 6.96], [7.84, 10.03, 9.6], [5.37, 0.16, 9.27], [1.48, 6.62, 3.85], [3.98, 3.36, 1.95], [6.86, 2.86, 6.45], [2.01, 3.58, 0.07], [8.55, 9.11, 5.66], [2.08, 7.35, 9.04], [1.64, 0.53, 6.83], [6.29, 2.5, 2.37], [5.35, 2.54, 10.59], [7.68, 1.82, 9.01], [2.79, 1.35, 1.23], [7.78, 5.44, 6.27], [7.64, 7.71, 7.84], [4.87, 6.99, 1.56], [5.38, 6.45, 5.87], [10.63, 5.87, 9.48], [3.12, 9.68, 8.58], [9.26, 6.71, 4.5], [6.92, 8.54, 0.8], [7.92, 2.99, 0.49], [7.93, 0.98, 5.18], [1.19, 9.16, 3.17], [3.68, 5.58, 3.4], [7.22, 0.0, 7.38], [1.06, 5.45, 6.17], [1.6, 3.33, 2.76], [2.94, 1.32, 8.95], [5.4, 1.57, 4.51], [5.43, 0.05, 1.73], [7.88, 6.02, 10.35], [1.13, 9.89, 10.59], [9.94, 6.45, 1.46], [4.83, 7.84, 9.31], [1.47, 7.46, 1.24], [3.89, 8.27, 4.34], [0.26, 1.09, 1.94], [0.03, 8.89, 8.42], [4.13, 5.23, 10.03], [9.83, 6.76, 7.1], [4.51, 3.19, 7.85], [9.26, 3.09, 5.35], [10.74, 1.69, 9.77], [10.53, 0.45, 4.52], [9.47, 8.58, 10.77], [6.54, 7.22, 3.59]], "Si": [[3.45, 8.08, 8.59], [6.36, 3.11, 0.87], [4.52, 7.82, 5.76], [4.02, 0.24, 8.39], [8.17, 9.43, 0.32], [2.48, 2.95, 1.49], [6.92, 0.42, 8.93]], "Zr": [[8.59, 2.04, 7.14], [3.77, 3.36, 9.67], [2.76, 2.44, 6.8], [1.47, 10.36, 4.95], [7.46, 7.35, 5.43], [0.98, 7.24, 7.16], [5.72, 6.32, 10.29], [8.66, 4.97, 1.18], [5.62, 8.95, 2.28], [9.58, 1.7, 0.72], [8.33, 5.84, 8.36], [5.69, 5.48, 2.94], [8.91, 9.25, 7.58], [0.83, 0.09, 8.7], [0.28, 3.85, 9.48], [8.7, 10.64, 3.55], [4.48, 1.41, 2.7], [10.77, 2.44, 3.78], [10.55, 7.43, 3.07], [2.94, 7.38, 2.65], [5.58, 4.45, 6.61], [9.83, 5.09, 5.63], [7.31, 2.87, 4.22], [1.84, 10.34, 1.63], [0.36, 7.65, 10.44], [6.11, 0.07, 5.6], [2.09, 4.7, 4.45]]}}, "density": {"method": "The volume that VASP's r²SCAN+rVV10 gave after the learned potential's quench.", "known_error": "It was 4% from the measured density (root mean square) in 45 oxide glasses and dense films.", "g_per_cm3": 4.95}, "thermal_conductivity": {"method": "Calculated by the harmonic theory of Allen and Feldman, in r²SCAN+rVV10 without spin, by our plane-wave PAW DFT code. That relaxed the cell's atoms again at its volume, to 0.003 eV/Å, and found its force constants by perturbation theory, at 500 eV and Γ. They were interpolated to 4×4×4 wavevectors, with the long-ranged forces of the Born charges. A mode's diffusivity sums its couplings to the others by the heat flux, and we gave that sum's delta function a Gaussian's standard deviation of 1.2 meV, which is four spacings of the lower half of the modes. The modes have Bose–Einstein statistics, and the structure is frozen at every temperature. Anharmonicity, the long free paths of sound waves, any electrons' heat and a film's interfaces are left out.", "known_error": "It usually reads low, and it failed its check on films. For about 55 bulk oxide glasses at room temperature, it gave a median 0.8 of the measured value, and 0.65 to 1.1 for eight in ten. About a quarter of those were measured as diffusivities, which we multiplied by our own heat capacities. For 19 oxide and nitride films the median was 0.8 too, but that range was 0.5 to 1.6, and it predicted the changes between one laboratory's films no better than assuming none. In–Zn and In–Ga–Zn oxides read 0.45 to 0.75, and no oxide of Hf or Zr could be checked. Other temperatures are nearly unchecked, and the cold values can be much lower still, as Si₃N₄'s was at 100 K.", "at_300_k_w_per_m_k": 0.978, "along_x_y_and_z_at_300_k_w_per_m_k": [1.02, 0.958, 0.961], "by_temperature_w_per_m_k": {"100 K": 0.472, "150 K": 0.672, "200 K": 0.812, "250 K": 0.91, "300 K": 0.978, "400 K": 1.06, "500 K": 1.11, "600 K": 1.14}}, "dielectric_response": {"method": "Perturbation theory in r²SCAN+rVV10 by our DFT code, on a shifted 2×2×2 mesh, with the ions' part from the harmonic modes at Γ. One soft mode can dominate that part in a cell.", "known_error": "These weren't themselves checked against measurements. In 356 oxide cells both constants were a median 2% above those of a method in VASP, whose static constant erred by about 25% against measured oxides. That one was 1.6 to 1.8 times too high for five of nine films with much La or Zr, and only 0.4 to 0.6 of the four highest measured constants, those of Nb₂O₅, SrTa₂O₆, LaLuO₃ and a bismuth borate.", "electronic_dielectric_constant": 4.26, "static_dielectric_constant": 20.4, "mean_born_charges_e": {"O": -2.4, "Si": 3.58, "Zr": 5.11}}, "run_times": ["r²SCAN+rVV10 relaxation, perturbation theory with a field and Allen–Feldman sums in our DFT code (102 atoms): 517 s on 16 vCPUs (AMD EPYC)."]}